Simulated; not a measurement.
{"reaction": "[BF₃(OH)]⁻ + HF ⇌ [BF₄]⁻ + H₂O", "what": "Exchange of hydroxide, oxide or water for HF, to give B(III) with 4 × fluoride, at a net charge of −1", "ligand": {"name": "fluoride", "as_a_neutral_molecule": "HF", "SMILES_without_its_movable_protons,_and_with_its_donors_numbered": "[F-:1]"}, "about": "An equilibrium in water at 25 °C and infinite dilution, of the sort that decides what wet etches, cleans and polishes dissolve and keep in solution. A complex here has one central atom, and is given in its lowest form found, with whatever number of bound waters that has. Ions and ligands are crossed to fill series, so many of these species would really precipitate, polymerise or react further, or form too slowly to be seen, and none of that is considered.", "series": ["Exchange of hydroxide, oxide or water for HF, to give M(III) with 4 × fluoride, at a net charge of −1", "Exchange of hydroxide, oxide or water for L, with a charge of 0, to give B(III) with 4 × L, at a net charge of −1", "Exchange of hydroxide, oxide or water for HF, to give B(III) with n × fluoride, at a net charge of −1", "Exchange of hydroxide, oxide or water for HF, to give B(III) with 4 × fluoride, at a net charge of q"], "method": {"solvent": "There are two models of the water, both inside a continuum. The fuller one gives each solute 12 explicit outer waters, beyond any that are bound to its centre. The other has no outer waters. The continuum has no hydrogen bonds, and hydrates small or highly charged ions too weakly, so without outer waters a reaction that neutralises charge is often too favourable by many powers of ten.", "structures": "The learned potential OrbMol-v2, with a cheap continuum and corrections from DFT, searched the number of bound waters, the donors, the protons' places, the shape and the conformation. The lowest forms were then relaxed in B3LYP-D4 by PySCF, in C-PCM water with SMD's radii, with def2-SVP on H to F, def2-TZVP on heavier atoms (less the main groups' f functions), and diffuse functions on N, chalcogens and halogens. They were ranked by their free energy in ωB97M-V, the main method, less 8 kJ/mol for each bound water, which is our estimate of its gain from outer waters. The lowest was given outer waters, as were any close second and any likely form with one or two more bound waters, which may last only among outer ones. The lowest of those was then taken, by that method and the potential's vibrations, or by DFT's own where those were in doubt. It's used in every method. The model with no outer waters uses the form from which that cluster was begun, which needn't be its own lowest. Except under its clusters, a species is described below as it is with no outer waters.", "outer_waters": "The learned potential searched about 250 arrangements of the outer waters on that form, and B3LYP-D4 relaxed the whole of the likeliest cluster in which the solute keeps its protons and ligands. Its vibrations are from one-sided differences of DFT's forces, less the potential's estimate of their anharmonic error. A solute X has the chemical potential of X(H₂O)₁₂, less that of (H₂O)₁₂ at a twelfth of the liquid's concentration. One minimum so stands for the liquid's many arrangements. Bound waters may come off as it relaxes, which leaves more than 12 outer ones, and those further ones are subtracted at water's own chemical potential. The solute's conformation isn't searched again among the waters, so it may keep an inner hydrogen bond that they would really open. A free ligand, or an ion with only water's ligands, usually has the mean of two or three independent searches. Any CCSD(T) value with outer waters is ωB97M-V's, plus what CCSD(T) changes in the reaction without them, in which each proton is for this counted as H₃O⁺ less H₂O. There is none if a species has another form among the waters.", "free_energies": "All methods share the terms for nuclear motion: a rigid rotor with B3LYP-D4's unscaled harmonic vibrations, from differences of its forces, with Grimme's free-rotor entropy for modes under about 100 cm⁻¹. Small imaginary wavenumbers, which waters' nearly free turns often give, count as real. The terms include the spin's multiplicity and the symmetry number, which for a complex and its clusters is that of its donors on the nearest ideal polyhedron, halved if it's chiral and its ligand isn't. A linear complex has the whole molecule's, if that is larger. Other forms, conformers and orbital degeneracy aren't counted. Solutes are at 1 mol/L, and water is the pure liquid.", "energies": "Final energies are single points by PySCF, in the def2-TZVPD basis with density fitting, in SMD's continuum of water at 25 °C, with SMD18's radii for Br and I and at least 2 Å for each metal. Elements past Kr have def2's scalar-relativistic core potentials, and there is no other relativity, no spin–orbit coupling and no counterpoise correction. The second continuum is C-PCM, with 1.2 times the van der Waals radii (1.32 Å for H, and at least 2.4 Å for metals) and no surface tensions. The values in a vacuum are on the same structures. There most ions with two or more negative charges don't bind their last electrons, which only the basis holds in. CCSD(T) is a composite estimate of its basis limit in a vacuum, with ωB97M-V's solvation energy added: Hartree–Fock in quadruple zeta, MP2's correlation extrapolated from triple and quadruple zeta (both by PySCF), and Psi4's DLPNO-CCSD(T) less its local MP2 in triple zeta, with its normal cut-offs, but for a tight one on pairs and looser ones on triples. The bases are jun-cc-pV(n+d)Z for H, B to F and Al to Cl, cc-pwCVnZ for the d block, and aug-cc-pwCVnZ less its highest diffuse shell for the heavier p block, with core potentials from Cu on. The d block's outer cores and the heavier p block's d shells are correlated, and other cores are frozen. On 14 small reactions of ours, the local approximation was 0.014 eV (0.6% of their mean size) from canonical CCSD(T) on average, and at most 0.04 eV (3%), and bound every complex a little too weakly.", "water": "With outer waters, a water molecule's chemical potential is the step from (H₂O)₁₂ to (H₂O)₁₃, by the means of about 16 searches of each. Without them, it's that of one molecule in the continuum, at 55.34 mol/L.", "properties": "Charges, spins and Wiberg's bond orders are of ωB97M-V's orbitals in SMD, in intrinsic atomic orbitals that are built on the free atoms' Hartree–Fock orbitals. The frontier levels are that calculation's too, where the lowest empty one is often a diffuse state, and the dipole is about the centre of mass.", "tests": "Of 464 species that were searched again with twice the starts, 13 came out over 14 kJ/mol lower with outer waters, which is 2.5 powers of ten in a constant, and 13 as much higher. The largest fall was 25 kJ/mol. Of 925 searches of outer waters on ions that had several, 1 ended over 25 kJ/mol above their middle one, or the lower of two. Such a stray is left out, but wouldn't be noticed in a complex with a ligand, which nearly always has only one. In 189 reactions with no outer waters, ωB97M-V/def2-QZVPPD was 2.9 kJ/mol from the main method on average (4.2% of their free energies' mean size). In 189 reactions with no outer waters, ωB97M-V by Psi4 was 0.9 kJ/mol from the main method on average (1.3% of their free energies' mean size).", "runs": "The runs below include those on rival forms, whose warnings needn't apply to the forms that are used."}, "results": [{"model": "with 12 outer waters", "equation": "[BF₃(OH)]⁻ + HF ⇌ [BF₄]⁻ + H₂O", "known_error": "We found too few measured constants of this sort to check it. As a rough guide, this is the check of our binding constants. Against 553 binding constants that were measured, or follow from measured constants, ωB97M-V's values with 12 outer waters were 2.5 powers of ten off on average (50% of their mean size), with a mean error of +1.8.", "scatter": "Independent searches of one solute's outer waters scatter by about 6 kJ/mol, which here is a standard deviation of about 1.5 in the value.", "log₁₀ K of exchange": {"ωB97M-V": 3.1, "PBE0-D3(BJ)": 2.9, "r²SCAN-D4": 1.8, "CCSD(T)": 3.3}, "agreement": "The 4 methods agree in sign, and span 1.5, or 48% of ωB97M-V's value. They share the structures and the model of the water, whose errors aren't in that spread."}, {"model": "with no outer waters", "equation": "[BF₃(OH)]⁻ + HF ⇌ [BF₄]⁻ + H₂O", "known_error": "We found too few measured constants of this sort to check it. As a rough guide, this is the check of our binding constants. Against 553 binding constants that were measured, or follow from measured constants, ωB97M-V's values with no outer waters were 9.3 powers of ten off on average (185% of their mean size), with a mean error of +9.3.", "log₁₀ K of exchange": {"ωB97M-V": 7.7, "PBE0-D3(BJ)": 7.7, "r²SCAN-D4": 8.2, "LC-ωPBE-D3(BJ)": 7.7, "CCSD(T)": 7.9}, "agreement": "The 5 methods agree in sign, and span 0.5, or 6% of ωB97M-V's value. They share the structures and the model of the water, whose errors aren't in that spread.", "in_another_continuum": {"ωB97M-V in C-PCM": 8.0}}], "free_energy's_parts_kJ_per_mol": {"ωB97M-V energy in a vacuum": -70.0, "ωB97M-V SMD solvation": 12.9, "B3LYP-D4 nuclear motion, with spin and symmetry": 12.9, "total with no outer waters": -44.1, "ωB97M-V change to the model with outer waters": 26.2, "total with 12 outer waters": -17.9}, "species": [{"species": "[BF₃(OH)]⁻", "spin": "singlet", "coordination_number": 4, "shape": "tetrahedral", "bonds_to_the_centre": [{"donor": "F", "B3LYP-D4_lengths_Å": [1.42, 1.43, 1.43], "ωB97M-V_bond_orders": [0.69, 0.69, 0.69]}, {"donor": "OH", "B3LYP-D4_lengths_Å": [1.436], "ωB97M-V_bond_orders": [0.83]}], "ωB97M-V_charges_e": {"B": 1.08, "F, on average": -0.55, "OH": -0.44}, "most_positive_proton": {"on": "O", "ωB97M-V_charge_e": 0.399, "B3LYP-D4_bond_length_Å": 0.967}, "ωB97M-V_levels_eV": {"highest filled": -10.933, "lowest empty": 0.802}, "ωB97M-V_dipole_D": 2.17, "ωB97M-V_SMD_solvation_energy_kJ_per_mol": -262.1, "CCSD_T1_diagnostic": 0.0114, "B3LYP-D4_zero_point_energy_kJ_per_mol": 65.7, "symmetry_number": 3, "searched": {"relaxations by the learned potential": 352, "constitutions ranked by DFT": 3, "forms that DFT began to relax": 3}, "its_clusters_with_outer_waters": [{"hydrogen_bonds_given_to_the_outer_waters": 1, "hydrogen_bonds_taken_from_them": 6, "ωB97M-V_charge_on_them_e": -0.19, "B3LYP-D4_bonds_to_the_centre_Å": {"F": [1.417, 1.425, 1.45], "OH": [1.424]}, "ωB97M-V_chemical_potential_less_that_with_no_outer_waters_kJ_per_mol": 8.6}]}, {"species": "HF", "spin": "singlet", "most_positive_proton": {"on": "F", "ωB97M-V_charge_e": 0.511, "B3LYP-D4_bond_length_Å": 0.936}, "ωB97M-V_most_negative_donor's_charge_e": -0.51, "ωB97M-V_levels_eV": {"highest filled": -14.327, "lowest empty": 2.126}, "ωB97M-V_dipole_D": 2.17, "ωB97M-V_SMD_solvation_energy_kJ_per_mol": -17.9, "CCSD_T1_diagnostic": 0.01, "B3LYP-D4_zero_point_energy_kJ_per_mol": 23.4, "symmetry_number": 1, "searched": {"relaxations by the learned potential": 88, "constitutions ranked by DFT": 1, "forms that DFT began to relax": 1}, "its_clusters_with_outer_waters": [{"hydrogen_bonds_given_to_the_outer_waters": 1, "hydrogen_bonds_taken_from_them": 2, "ωB97M-V_charge_on_them_e": 0.17, "ωB97M-V_chemical_potential_less_that_with_no_outer_waters_kJ_per_mol": -12.1}, {"hydrogen_bonds_given_to_the_outer_waters": 1, "hydrogen_bonds_taken_from_them": 1, "ωB97M-V_charge_on_them_e": 0.16, "ωB97M-V_chemical_potential_less_that_with_no_outer_waters_kJ_per_mol": -9.1}, {"hydrogen_bonds_given_to_the_outer_waters": 1, "hydrogen_bonds_taken_from_them": 2, "ωB97M-V_charge_on_them_e": 0.17, "ωB97M-V_chemical_potential_less_that_with_no_outer_waters_kJ_per_mol": -8.6}]}, {"species": "[BF₄]⁻", "spin": "singlet", "coordination_number": 4, "shape": "tetrahedral", "bonds_to_the_centre": [{"donor": "F", "B3LYP-D4_lengths_Å": [1.411, 1.411, 1.411, 1.411], "ωB97M-V_bond_orders": [0.71, 0.71, 0.71, 0.71]}], "ωB97M-V_charges_e": {"B": 1.15, "F, on average": -0.54}, "ωB97M-V_levels_eV": {"highest filled": -12.628, "lowest empty": 0.812}, "ωB97M-V_dipole_D": 0.0, "ωB97M-V_SMD_solvation_energy_kJ_per_mol": -236.3, "CCSD_T1_diagnostic": 0.0111, "B3LYP-D4_zero_point_energy_kJ_per_mol": 35.9, "B3LYP-D4_symmetric_stretch_of_the_bonds_to_the_centre_cm⁻¹": 749, "symmetry_number": 12, "searched": {"relaxations by the learned potential": 352, "constitutions ranked by DFT": 2, "forms that DFT began to relax": 1}, "B3LYP-D4_harmonic_wavenumbers_cm⁻¹": "338 344 502 505 506 749 1016 1018 1018", "B3LYP-D4_atoms_Å": "B 0.000 0.000 0.000; F 1.086 -0.033 -0.900; F -1.014 -0.869 -0.455; F 0.436 -0.414 1.277; F -0.507 1.314 0.078", "its_clusters_with_outer_waters": [{"hydrogen_bonds_given_to_the_outer_waters": 0, "hydrogen_bonds_taken_from_them": 4, "ωB97M-V_charge_on_them_e": -0.12, "B3LYP-D4_bonds_to_the_centre_Å": {"F": [1.396, 1.41, 1.411, 1.424]}, "ωB97M-V_chemical_potential_less_that_with_no_outer_waters_kJ_per_mol": 15.8}], "the_first_cluster's_B3LYP-D4_atoms_Å": "B 0.000 0.000 0.000; F 0.584 -0.871 -0.921; F -0.819 0.934 -0.670; F -0.802 -0.747 0.910; F 0.998 0.683 0.725; O -1.341 4.448 2.073; H -1.822 4.237 2.907; H -0.486 3.965 2.174; O -3.754 1.536 2.753; H -4.447 0.866 2.544; H -3.453 1.901 1.883; O -0.302 1.983 4.795; H -0.717 1.174 4.409; H 0.082 1.721 5.663; O -2.740 2.688 0.488; H -2.209 3.359 0.987; H -2.082 2.085 0.098; O -2.594 -2.299 4.659; H -2.237 -1.463 4.262; H -2.359 -2.254 5.598; O 0.950 2.930 2.533; H 0.945 2.173 1.920; H 0.606 2.569 3.385; O -5.269 -2.347 4.161; H -5.732 -2.042 4.956; H -4.306 -2.333 4.401; O -2.607 3.511 4.414; H -3.146 2.835 3.952; H -1.797 3.019 4.682; O -5.426 -0.550 2.141; H -6.350 -0.447 1.867; H -5.432 -1.209 2.886; O -3.587 -1.218 0.130; H -2.706 -0.991 0.468; H -4.212 -0.983 0.851; O -1.663 -0.014 3.501; H -1.240 -0.253 2.656; H -2.441 0.548 3.236; O 0.804 1.365 7.269; H 1.308 0.536 7.277; H 0.129 1.244 7.956"}], "run_times": ["a search by a learned potential (OrbMol-v2, with a cheap continuum), with single points by B3LYP-D4 in C-PCM water in PySCF, 4 runs (2 to 6 atoms): 18 to 77 s each on 8 vCPUs (AMD EPYC).", "relaxation of the likeliest forms by B3LYP-D4 in C-PCM water, in PySCF, 4 runs (2 to 6 atoms): 16 to 58 s each on 4 vCPUs (AMD EPYC).", "a search by a learned potential (OrbMol-v2, with a cheap continuum), with single points and forces by B3LYP-D4 in C-PCM water in PySCF, 2 runs (5 to 6 atoms): 44 to 54 s each on 8 vCPUs (AMD EPYC).", "vibrations by B3LYP-D4 in C-PCM water, in PySCF, 4 runs (2 to 6 atoms): 5 to 31 s each on 4 vCPUs (AMD EPYC).", "def2-TZVPD single points in PySCF, in four functionals in SMD water, and in ωB97M-V also in C-PCM and a vacuum, 5 runs (2 to 6 atoms): 9 to 72 s each on 4 vCPUs (AMD EPYC).", "a search of outer waters by a learned potential (OrbMol-v2, with a cheap continuum), 5 runs (38 to 42 atoms): 374 to 795 s each on 32 vCPUs (AMD EPYC, Intel Xeon).", "relaxation with outer waters by B3LYP-D4 in C-PCM water, in PySCF, 5 runs (38 to 42 atoms): 313 to 887 s each on 16 vCPUs (AMD EPYC, Intel Xeon).", "vibrations with outer waters by B3LYP-D4 in C-PCM water, in PySCF, 5 runs (38 to 42 atoms): 856 to 1,266 s each on 32 vCPUs (AMD EPYC).", "def2-TZVPD single points in PySCF, in three functionals in SMD water, 2 runs (41 to 42 atoms): 518 to 550 s each on 16 vCPUs (AMD EPYC).", "def2-TZVPD single points in PySCF, in three functionals in SMD water, 3 runs (38 atoms): 551 to 857 s each on 8 vCPUs (AMD EPYC, Intel Xeon)."]}